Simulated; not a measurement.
{"formula": "AgCd3Br8", "space_group": "C2/m", "property": "electric field gradients and quadrupole couplings", "method": {"name": "r²SCAN+rVV10", "program": "dft", "known_error": "In our tests on 74 crystals, none a known magnet or with a U, 83 quadrupole couplings lay typically 10% from the measured ones, but small ones can be far off, and in four salts with nearly degenerate d orbitals Fe's Mössbauer splittings were mostly 1.6 to 3 times too large."}, "notes": ["The gradients are for atoms at rest. Vzz is the tensor's principal value of largest size. A coupling is the size of eQVzz/h, for the isotope's tabulated quadrupole moment Q (Stone, IAEA, INDC(NDS)-0833, 2021). A site's number counts its element's sites in the structure's order.", "The gradients are those of the magnetic state, whose order, uneven filling of the orbitals or slight distortion can give a site a gradient or an asymmetry that the structure's symmetry forbids. Where it makes a site's atoms differ, the largest is given. An NQR line leaves out the hyperfine field of that order, which would split it.", "The remaining notes are on the crystal's structure and ground state.", "Without a U, r²SCAN+rVV10 can turn an insulating oxide or halide with moments into a metal.", "r²SCAN+rVV10 can give a metal moments that are too large, or that the real one lacks, and can choose the wrong order."], "caution": "Some of these results are doubtful; see the notes after them.", "values": {"sites": {"Ag": {"Vzz_1e21_V_per_m2": 9.52, "asymmetry": 0.04}, "Cd1": {"Vzz_1e21_V_per_m2": 0.66, "asymmetry": 0.61}, "Cd2": {"Vzz_1e21_V_per_m2": 4.19, "asymmetry": 0.81}, "Br1": {"Vzz_1e21_V_per_m2": 22.0, "asymmetry": 0.14, "Vzz_axis": "towards a neighbouring Ag", "isotope": "79Br", "quadrupole_coupling_size_MHz": 165, "highest_NQR_line_MHz": 82.6}, "Br2": {"Vzz_1e21_V_per_m2": -4.04, "asymmetry": 0.38, "Vzz_axis": "at 51° to its shortest bond (to Cd)", "isotope": "79Br", "quadrupole_coupling_size_MHz": 30.2, "highest_NQR_line_MHz": 15.4}, "Br3": {"Vzz_1e21_V_per_m2": -4.07, "asymmetry": 0.55, "Vzz_axis": "at 69° to its shortest bond (to Cd)", "isotope": "79Br", "quadrupole_coupling_size_MHz": 30.4, "highest_NQR_line_MHz": 15.9}}}, "structure": {"cell": {"a": 13.58, "b": 8.035, "c": 7.833, "beta": 127.47}, "sites": [["Ag", "2a", 0, 0, 0], ["Cd", "2b", 0, 0.5, 0], ["Cd", "4e", 0.25, 0.25, 0], ["Br", "4i", 0.2412, 0, 0.2464], ["Br", "4i", 0.2431, 0, 0.7482], ["Br", "8j", -0.0028, 0.2556, 0.7467]], "relaxed_in": "r²SCAN+rVV10", "starting_structure": "a calculated one from the Alexandria database"}, "ground_state": {"method": "r²SCAN+rVV10", "program": "dft", "energy_above_hull_meV_per_atom": 18, "magnetic_order": "antiferromagnetic", "kind_of_order_is_decided_in_this_method": false}, "notes_on_the_results": {"notes": ["By Löwdin's projections, Br1's p orbital along the axis of Vzz holds 1.69 electrons, and the two across it 1.89 each on average; Br2's p orbital along the axis of Vzz holds 1.88 electrons, and the two across it 1.86 each on average; Br3's p orbital along the axis of Vzz holds 1.87 electrons, and the two across it 1.84 each on average. These counts move charge from anions to cations, so they compare only between sites with like neighbours, and to about 0.03 electron. In our tests such counts followed large changes of a gradient, but not always those of about 10%.", "At Ag, Cd1 and Cd2, a coarser mesh of k-points may change the gradient by up to a quarter, or by 0.04 × 10²¹ V/m² where it is small.", "Where the asymmetry is near 1, Vzz's sign and axis say little.", "The remaining notes are on the crystal's structure and ground state.", "The magnetic order is undecided, since the lowest states are too close to rank with confidence.", "The ground state's Fermi level lies about 0.3 eV below a gap of about 2.6 eV, with 2 holes between them for every 24 atoms."]}, "run_times": {"this_property": ["r²SCAN+rVV10 single point with electric field gradients, 2 runs (24 atoms, spin-polarised): 56 s (140 k-points) and 1.9 min (294 k-points) on 16 vCPUs (AMD EPYC).", "r²SCAN+rVV10 single point (24 atoms, 150 k-points, spin-polarised): 89 s on 16 vCPUs (AMD EPYC).", "Together these used 69 vCPU-minutes."]}}